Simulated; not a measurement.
{"formula": "Ni2PdCuN", "space_group": "P4/mmm", "property": "relaxed structure and formation energy", "method": {"name": "r²SCAN", "program": "dft", "known_error": "On magnetic metals in our tests, it missed measured formation enthalpies by 0.08 eV per atom and volumes by 2% on average. Its competing phases and elements may have used any of our builds. Put on one zero, their energies agreed within 0.13 meV per atom in nine of ten, but about one magnetic run in fifty ended in another state."}, "notes": ["A learned potential took the relaxation's first steps, and DFT finished it. No distortion of lower symmetry was looked for, except any that an order of spins or orbitals brings, so the crystal may be unstable against one.", "The hull is built from a list of measured and predicted phases of these elements, in the same method. Most of those were relaxed by a learned potential and then loosely by DFT, which in a few left the potential's cell as it was.", "In our tests the cohesive energies of 22 transition metals missed by 0.4 eV per atom on average, and a compound carries its elements' errors in proportion.", "The states at the Fermi level are averaged over about 0.1 eV.", "Our list of phases has no other structure of this formula, so none was compared."], "caution": "Some of these results are doubtful; see the notes after them.", "structure": {"cell": {"a": 3.735, "c": 3.899}, "sites": [["Ni", "2e", 0, 0.5, 0.5], ["Pd", "1a", 0, 0, 0], ["Cu", "1c", 0.5, 0.5, 0], ["N", "1d", 0.5, 0.5, 0.5]], "relaxed_in": "r²SCAN", "before_relaxation": {"source": "a calculated one from the Alexandria database", "space_group": "P4/mmm", "cell": {"a": 3.751, "c": 3.968}, "sites": [["Ni", "2e", 0, 0.5, 0.5], ["Pd", "1a", 0, 0, 0], ["Cu", "1c", 0.5, 0.5, 0], ["N", "1d", 0.5, 0.5, 0.5]]}}, "values": {"formation_energy_eV_per_atom": -0.002, "energy_above_hull_meV_per_atom": 51, "cohesive_energy_eV_per_atom": 4.42, "band_gap_eV": 0.0, "states_at_fermi_level_per_eV_per_atom": 0.82, "unenhanced_sommerfeld_coefficient_mJ_per_K2_per_mol_of_atoms": 1.93, "density_g_per_cm3": 9.2, "volume_Å3_per_atom": 10.88, "magnetic_order": "ferromagnetic", "kind_of_order_is_decided_in_this_method": true, "net_moment_μB_per_formula_unit": 0.99, "dimensions_of_bonding": 3, "is_polar": false, "nearest_neighbours_Å": {"Ni–N": 1.87, "Cu–N": 1.95, "Pd–Cu": 2.64}, "neighbours": {"Ni": "2 N at 1.87 Å (180° apart), 4 Ni at 2.64 Å, 4 Pd at 2.70 Å and 4 Cu at 2.70 Å", "Pd": "4 Cu at 2.64 Å and 8 Ni at 2.70 Å [cuboctahedron]", "Cu": "2 N at 1.95 Å (180° apart), 4 Pd at 2.64 Å and 8 Ni at 2.70 Å", "N": "4 Ni at 1.87 Å and 2 Cu at 1.95 Å [NNi₄Cu₂ octahedron]"}, "shortest_distances_of_other_pairs_Å": {"Pd–Pd": 3.74, "Cu–Cu": 3.74}, "lowest_mixture_of_other_formulas": [{"formula": "PdCu", "space_group": "Pm-3m", "share_of_atoms": 0.4, "formation_energy_eV_per_atom": -0.124, "structure_is_from": "the Materials Project"}, {"formula": "Ni", "share_of_atoms": 0.4}, {"formula": "N2", "space_group": "Pa-3", "share_of_atoms": 0.2, "formation_energy_eV_per_atom": -0.016, "structure_is_from": "the Materials Project"}], "energy_above_that_mixture_meV_per_atom": 51}, "notes_on_the_results": {"notes": ["The formation energy is relative to ferromagnetic fcc Ni, fcc Pd (ferromagnetic in r²SCAN, unlike the real metal; the moments lower that metal by about 10 meV per Pd atom), fcc Cu and N₂ molecules.", "DFT often gives a metal weak moments that the real one lacks, so this one's may not be real."]}, "run_times": {"relaxation_and_ground_state": ["The learned potential PET-OMat, first guess at the structure, which DFT may not use (5 atoms): 7 s on 4 vCPUs (Intel Xeon).", "r²SCAN single point, 11 runs: from 5 s (5 atoms, 588 k-points, light settings) to 35 s (10 atoms, 294 k-points, spin-polarised, light settings) on 4 vCPUs (Intel Xeon), summing to 3.4 min.", "r²SCAN single point (10 atoms, 800 k-points, spin-polarised): 92 s on 16 vCPUs (Intel Xeon).", "r²SCAN relaxation (5 atoms, 686 k-points, spin-polarised, 6 steps): 31 s on 4 vCPUs (Intel Xeon).", "r²SCAN relaxation, 3 runs (spin-polarised): from 13 s (5 atoms, 686 k-points, 5 steps) to 40 s (10 atoms, 800 k-points, 4 steps) on 16 vCPUs (Intel Xeon), summing to 72 s.", "r²SCAN single point (10 atoms, 300 k-points, spin-polarised, light settings): 24 s on 16 vCPUs (Intel Xeon).", "r²SCAN single point, 3 runs (10 atoms, spin-polarised, light settings): from 84 s to 3.3 min (both of those: 320 k-points) on 4 vCPUs (Intel Xeon), summing to 6.5 min.", "r²SCAN relaxation (10 atoms, 392 k-points, spin-polarised, 5 steps): 2.1 min on 16 vCPUs (Intel Xeon).", "r²SCAN single point with band energies (5 atoms, 1,568 k-points, bands at 343 k-points, spin-polarised): 6 s on 16 vCPUs (AMD EPYC).", "Together these used 2.1 vCPU-hours."]}}